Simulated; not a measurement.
{"formula": "LiSnBr3", "space_group": "Cmc2_1", "property": "band gap", "method": {"name": "HSE06, without phonons or spin–orbit coupling, but for the values that name the coupling", "program": "dft", "known_error": "In our tests on 31 oxides and halides of Zn, Cd, Ga, In, Ge, Sn or Sb, HSE06's gap was nearly always narrower than the measured one, by 0.55 eV on average."}, "notes": ["HSE06's band edges were sought on its k-mesh, at points where the ground state's bands lie at or near their edges, and where its own levels pointed to a narrower gap. So a place that symmetry doesn't fix is usually taken from those bands, and is only rough.", "The change that spin–orbit coupling makes to the gap is from HSE06 made self-consistent with it.", "If this is a halide perovskite, its gap with the coupling is far too narrow: in our tests by 0.5 eV with germanium, and in static cubic cells by 1.1 to 2.1 with tin and 1.5 with lead.", "Coordinates of k are in the reciprocal axes of the conventional cell."], "structure": {"cell": {"a": 4.303, "b": 21.934, "c": 6.622}, "sites": [["Li", "4a", 0, 0.0969, 0], ["Sn", "4a", 0, 0.3447, 0.0749], ["Br", "4a", 0, 0.0866, 0.3726], ["Br", "4a", 0, 0.2042, 0.8498], ["Br", "4a", 0, 0.4406, 0.3407]], "relaxed_in": "r²SCAN+rVV10", "starting_structure": "a calculated one from the Alexandria database"}, "values": {"band_gap_eV": 3.55, "gap_type": "indirect", "valence_top_at": "near k = (0.17, 0, 0)", "conduction_bottom_at": "zone-boundary point k = (0, 1, 0)", "least_direct_gap_eV": 3.65, "least_direct_gap_at": "near k = (0, 0.32, 0)", "band_gap_with_spin_orbit_eV": 3.4, "least_direct_gap_with_spin_orbit_eV": 3.46}, "ground_state": {"method": "r²SCAN+rVV10", "program": "dft", "energy_above_hull_meV_per_atom": 44, "band_gap_eV": 3.07, "band_gap_with_spin_orbit_eV": 2.94, "magnetic_order": "none"}, "notes_on_the_results": {"notes": ["The remaining notes are on the crystal's structure and ground state.", "Another structure of this formula, one built by analogy in space group R3c, lies 18 meV per atom below the crystal."]}, "run_times": {"this_property": ["HSE06 single point with band energies, 2 runs (10 atoms, 36 k-points): 12 s (bands at 3 k-points) and 37 s (bands at 8 k-points) on 16 vCPUs.", "HSE06+SOC single point with band energies (10 atoms, 36 k-points, bands at 3 k-points): 4.0 min on 16 vCPUs (Intel Xeon).", "Together these used 77 vCPU-minutes."]}}